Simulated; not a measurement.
{"formula": "LaGa(PO4)2", "space_group": "P-3", "property": "Bader charges", "method": {"name": "r²SCAN, with Bader's analysis of the density", "program": "our DFT code", "known_error": "In our tests on over 100 crystals, our DFT code's and VASP's mean charges of an element differed by 0.01 e in the median, and by about 0.3 e at most, in perchlorates, where our DFT code's match a calculation with all the electrons."}, "notes": ["A Bader charge is not an oxidation state: in a salt it's usually smaller, and in an alloy it also counts how the atoms share the space.", "Our own script averages the atoms' charges, and gives any maximum of the density on a bond between two like atoms of a non-metal or metalloid to those atoms.", "The remaining notes are on the crystal's structure and ground state.", "The gap in r²SCAN is typically 20 to 30% too narrow, by our tests."], "structure": {"cell": {"a": 4.87, "c": 6.907}, "sites": [["La", "1a", 0, 0, 0], ["Ga", "1b", 0, 0, 0.5], ["P", "2d", "1/3", "2/3", 0.255], ["O", "2d", "1/3", "2/3", 0.0326], ["O", "6g", 0.0729, 0.3366, 0.3197]], "relaxed_in": "r²SCAN", "starting_structure": "a calculated one from the Alexandria database"}, "values": {"mean_charges_e": {"La": 2.3, "Ga": 2.14, "P": 3.89, "O": -1.53}, "mean_basin_volumes_Å3": {"La": 18.1, "Ga": 6.6, "P": 2.7, "O": 14.0}}, "ground_state": {"method": "r²SCAN", "program": "our DFT code", "energy_above_hull_meV_per_atom": 40, "magnetic_order": "none"}, "run_times": {"this_property": ["Our DFT code, r²SCAN single point with Bader charges (12 atoms, 288 k-points): 16 s on 4 vCPUs (AMD EPYC)."]}}